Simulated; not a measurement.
{"formula": "LiYF4", "space_group": "I4_1/a", "property": "an insulator's gap by GW with its levels iterated, and r²SCAN's screening held", "method": {"name": "evGW₀, starting from the crystal as relaxed in r²SCAN", "program": "VASP 6.6.1; our DFT code", "as_run": ["evGW₀, by VASP on top of our DFT code's G₀W₀, on the structure that r²SCAN relaxed in our DFT code, without spin–orbit coupling or phonons. The levels in G are iterated, while the orbitals and the screening stay r²SCAN's."], "by_quantity": ["band gap, least direct gap: evGW₀"], "in_general": "The quasiparticle levels are put back into the Green's function until they reproduce themselves, while the orbitals and the screening stay r²SCAN's. That suits s and p semiconductors, and fails where r²SCAN's bands are poor. Spin–orbit coupling and phonons are left out. On nine simple solids it missed measured gaps, with phonons' effect removed, by 0.1 eV on average and 0.4 at worst. Our DFT code calculates the first step and VASP the further cycles. Our own scripts extrapolate the first step in plane waves and k-points, add the cycles' change, and interpolate onto denser bands."}, "notes": ["evGW₀, by VASP on top of our DFT code's G₀W₀, on the structure that r²SCAN relaxed in our DFT code, without spin–orbit coupling or phonons. The levels in G are iterated, while the orbitals and the screening stay r²SCAN's."], "structure": {"origin_choice": 2, "cell": {"a": 5.158, "c": 10.728}, "sites": [["Li", "4a", 0, 0.25, 0.125], ["Y", "4b", 0, 0.25, 0.625], ["F", "16f", 0.1636, 0.0306, 0.7941]], "relaxed_in": "r²SCAN", "starting_structure": "a measured one from the Crystallography Open Database"}, "values": {"band_gap_by_evGW₀_in_eV": 13.05, "least_direct_gap_by_evGW₀_in_eV": 13.07}, "notes_on_the_results": {"notes": ["Band gap by evGW₀: 13.05 eV, indirect, from the zone-boundary point k = (0, 0, 1) to Γ. The least direct gap is 13.07 eV, at Γ. Other k-points, in another valley or along a flat band, lie so near an edge in energy that whether the gap is direct is too close to tell. Here k is in the reciprocal axes of the conventional cell.", "Between the two edge states r²SCAN gives a gap of 8.92 eV, one step of GW from it gives 12.51 and evGW₀ gives 13.05.", "One step keeps only the share Z of the correction, 0.81 at the top and 0.89 at the bottom, and iterating the levels restores part of the rest.", "Convergence: the first step is our DFT code's, extrapolated in its k-mesh and basis, with a remainder that is fitted to higher cutoffs in small cells. What the cycles add to it is VASP's, on 16 k-points with the screening cut off at 100 eV. The numerical error is about ±0.16 eV, its largest part from the first step's extrapolations."], "on_the_method": {"caveats": ["The numerical error is about ±0.16 eV, its largest part from the first step's extrapolations."], "uncertainty_of_the_calculation": {"band gap": "0.16 eV"}}}, "run_times": {"this_calculation": ["Our DFT code, G₀W₀@r²SCAN quasiparticle energies with their ground state, 5 runs (12 atoms): from 60 s (2×2×2 k-mesh, 366 bands, 100 eV screening cutoff) to 5.4 min (32 k-points, 366 bands, 100 eV screening cutoff) on 4 vCPUs (AMD EPYC), summing to 13 min.", "Our DFT code, G₀W₀@r²SCAN quasiparticle energies with their ground state (12 atoms, 2×2×2 k-mesh, 1,401 bands, 260 eV screening cutoff): 8.2 min on 16 vCPUs (AMD EPYC).", "Our DFT code, r²SCAN single point with band energies (12 atoms, 75 k-points, bands at 4 k-points): 3 s on 4 vCPUs (AMD EPYC)."]}}